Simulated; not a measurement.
{"formula": "EuBi2O4Br", "space_group": "P4/mmm", "property": "lattice thermal conductivity", "of": {"temperature_K": 300}, "method": {"name": "the phonons' Boltzmann equation with three-phonon, four-phonon and isotope scattering but none by spins, and wave-like tunnelling between branches, on forces from r²SCAN", "program": "The DFT code, phono3py 4.13 and FourPhonon 1.3, with our own scripts for the force constants", "known_error": "In our test of r²SCAN near 300 K on 44 crystals that are bonded in three dimensions, it lay typically 13% above single crystals' measured values and 50% above polycrystals', and one in ten was off by a factor of 2. None of those was a metal or a magnet, or held hydrogen."}, "notes": ["The conductivity is a mean over directions, for the perfect lattice as it is at 0 K, whether or not that survives to this temperature.", "The force constants were fitted to the forces in 48 randomly displaced supercells, with Born charges found by perturbation theory with PBEsol+U, on the crystal as relaxed in that, with a U of 8.8 eV on Eu.", "The strongest bonds set the cubic forces' share, which says little of a loosely held atom.", "The carriers' medians are weighted by the heat that each mode carries, and that of the free path needn't be the product of the other two. These medians follow whichever modes still carry the heat, so more scattering can raise them.", "The carriers' speed along a direction is only its part that way, and the figures that name no direction are of the mean.", "Branches are counted from the lowest at each wavevector.", "The phonons' mesh has 1,125 wavevectors, and a listed mode's share of the heat is that of all its equivalent wavevectors together. The modes nearest Γ also stand for the longer waves that the mesh misses, so their shares, and those of the lowest frequencies, depend on the mesh.", "Tunnelling between branches is in the conductivity, and is left out of the shares of the heat and of the medians.", "The heat capacity and the diffusivity too are the vibrations' alone.", "Wavevectors q are in the reciprocal axes of the conventional cell.", "The vibrations are calculated without spin–orbit coupling, which can shift them with such heavy atoms.", "The remaining notes are on the crystal's structure and ground state.", "r²SCAN puts Eu's filled 4f levels too high, which narrows the gap of a compound of divalent Eu or closes it, and its volume can be 5% too small. It also binds trivalent Eu too weakly, by about 0.6 eV for each Eu atom beyond its usual error, in our test against measurement.", "Beside the open 4f shell of trivalent Ce, Eu or Yb, the gap in r²SCAN usually opens at the 4f levels, and was 4 to 8 times too narrow in our tests on five oxides.", "r²SCAN can choose the wrong magnetic order, or give one to a crystal that really has none."], "caution": "Some of these results are doubtful; see the notes after them.", "values": {"conductivity_W_per_m_K": 7.5, "conductivity_by_axis_W_per_m_K": {"a": 10, "b": 10, "c": 1.7}, "isotopically_pure_conductivity_W_per_m_K": 7.6, "conductivity_in_100_nm_grains_W_per_m_K": 5.3, "conductivity_by_axis_within_one_100_nm_grain_W_per_m_K": {"a": 7.5, "b": 7.5, "c": 0.87}, "frequency_below_which_heat_is_carried_in_100_nm_grains_cm-1": {"50%": 71, "90%": 317}, "percent_of_heat_by_the_lowest_three_branches_in_100_nm_grains": 53, "lattice_thermal_diffusivity_mm2_per_s": 3.7, "isochoric_heat_capacity_MJ_per_m3_K": 2.02, "heat_carriers": {"median_free_path_nm": 38, "median_speed_km_per_s": 2.1, "median_lifetime_ps": 19, "percent_of_heat_capacity_that_carries_half_the_heat": 2.8}, "heat_carriers_along_the_best_direction": {"median_speed_km_per_s": 1.9, "median_lifetime_ps": 17, "percent_of_heat_capacity_that_carries_half_the_heat": 2.0}, "heat_carriers_along_the_worst_direction": {"median_speed_km_per_s": 1.6, "median_lifetime_ps": 56, "percent_of_heat_capacity_that_carries_half_the_heat": 0.12}, "frequency_below_which_heat_is_carried_cm-1": {"50%": 57, "90%": 289}, "percent_of_heat_by_frequency_cm-1": {"0 to 50": 45, "50 to 100": 33, "100 to 150": 8, "150 to 200": 2, "200 to 250": 0, "250 to 300": 3, "300 to 350": 5, "over 350": 4}, "percent_of_heat_by_branch": {"1": 20, "2": 25, "3": 19, "4": 3, "5": 4, "6": 3, "7 to 24": 25}, "modes_that_carry_the_most_heat": [{"branch": 1, "at": "q = (1/15, 0, 1/5)", "equivalent_wavevectors": 8, "frequency_cm-1": 20, "speed_km_per_s": 2.0, "lifetime_ps": 130, "percent_of_heat": 2.5}, {"branch": 3, "at": "q = (1/15, 0, 0)", "equivalent_wavevectors": 4, "frequency_cm-1": 25, "speed_km_per_s": 4.4, "lifetime_ps": 56, "percent_of_heat": 2.4}, {"branch": 2, "at": "q = (1/15, 0, 0)", "equivalent_wavevectors": 4, "frequency_cm-1": 17, "speed_km_per_s": 2.9, "lifetime_ps": 110, "percent_of_heat": 2.1}, {"branch": 3, "at": "q = (1/15, 1/15, 1/5)", "equivalent_wavevectors": 8, "frequency_cm-1": 41, "speed_km_per_s": 4.0, "lifetime_ps": 30, "percent_of_heat": 1.9}, {"branch": 3, "at": "q = (1/15, 1/15, 0)", "equivalent_wavevectors": 4, "frequency_cm-1": 39, "speed_km_per_s": 4.4, "lifetime_ps": 41, "percent_of_heat": 1.7}, {"branch": 3, "at": "q = (1/15, 0, 1/5)", "equivalent_wavevectors": 8, "frequency_cm-1": 30, "speed_km_per_s": 3.3, "lifetime_ps": 32, "percent_of_heat": 1.6}, {"branch": 2, "at": "q = (2/15, 1/15, 1/5)", "equivalent_wavevectors": 16, "frequency_cm-1": 33, "speed_km_per_s": 2.5, "lifetime_ps": 38, "percent_of_heat": 1.6}, {"branch": 2, "at": "q = (1/15, 0, 1/5)", "equivalent_wavevectors": 8, "frequency_cm-1": 21, "speed_km_per_s": 2.5, "lifetime_ps": 49, "percent_of_heat": 1.5}], "heat_capacity_weighted_anharmonic_linewidth_percent_of_frequency": 2.4, "cubic_forces_at_classical_thermal_displacements_percent_of_harmonic": 15, "four_phonon_percent_of_heat_carrying_phonons_scattering": 12, "tunnelling_percent_of_conductivity": 3}, "structure": {"cell": {"a": 3.911, "c": 9.298}, "sites": [["Eu", "1a", 0, 0, 0], ["Bi", "2h", 0.5, 0.5, 0.2702], ["O", "4i", 0, 0.5, 0.1534], ["Br", "1b", 0, 0, 0.5]], "relaxed_in": "r²SCAN", "starting_structure": "a measured one from the Crystallography Open Database"}, "ground_state": {"method": "r²SCAN", "program": "dft", "energy_above_hull_meV_per_atom": 0, "magnetic_order": "antiferromagnetic"}, "notes_on_the_results": {"notes": ["The forces are those of the antiferromagnetic state that was calculated, at 0 K. Its spins then have less symmetry than the crystal, so the fit averages the force constants over their domains, and misses the harmonic forces by 2.2%. Heat that the spins carry is left out, and so is their scattering of phonons. That scattering would lower the lattice's part, above all where the spins are disordered. In our test at 300 K, MnF₂, MnO and MnTe, and NiO and Fe₂O₃ with a U, came out at 0.7 to 1.4 times their measured conductivities, but Cr₂O₃ at 3.4 times.", "The conductivity would be 23% higher without four-phonon scattering, and 1% lower in the relaxation-time approximation.", "Our own correction for the longest sound waves, which phono3py's mesh samples poorly, gives 7% of the conductivity.", "The grains' walls are taken to scatter every phonon. The conductivity in grains includes 0.22 W/(m K) of tunnelling, which was calculated again with the walls' scattering added to the modes' widths. The values by axis within one grain include tunnelling.", "By the fitted force constants, the lowest optical mode at Γ is 57 cm⁻¹, moving the atoms mostly perpendicular to c, with 96% of its kinetic energy on Bi; and the lowest mode of the waves that double the cell, at Z, is 24 cm⁻¹, moving the atoms mostly perpendicular to c, with 67% of its kinetic energy on Bi and 24% on Eu. Under 40 cm⁻¹ the fit can be off by tens of cm⁻¹, and can hide a weak instability. A mode can be low because its atoms are heavy, so these shares needn't show which atom is held most loosely.", "A separate calculation of its harmonic spectrum, by frozen waves, found no imaginary mode at its own wavevectors.", "The remaining notes are on the crystal's structure and ground state.", "Its Eu has a moment of about 6 μB, which marks it as trivalent, or nearly so. The real trivalent ion has no moment in its ground state, since its orbital moment, which is left out here, cancels its spin. r²SCAN also puts its one empty majority-spin 4f level at or just above the Fermi level, which closes any real gap or makes it far too narrow."]}, "run_times": {"this_property": ["Drawing of randomly displaced supercells: 2 s on 4 vCPUs (AMD EPYC).", "r²SCAN single point, 52 runs (spin-polarised): from 19 s (48 atoms, 2×2×2 k-mesh) to 2.0 min (80 atoms, 18 k-points) on 16 vCPUs (AMD EPYC), summing to 38 min.", "PBEsol+U single point, 4 runs (16 atoms, spin-polarised): from 7 s (18 k-points, light settings) to 12 s (32 k-points) on 4 vCPUs (AMD EPYC), summing to 40 s.", "PBEsol+U search for the lowest filling of the orbitals, 2 runs (16 atoms, 12 k-points, spin-polarised, light settings): 7 to 30 s each on 4 vCPUs (AMD EPYC).", "PBEsol+U relaxation (16 atoms, 32 k-points, spin-polarised, 6 steps): 27 s on 4 vCPUs (AMD EPYC).", "PBEsol+U relaxation (16 atoms, 128 k-points, spin-polarised, 2 steps): 15 s on 16 vCPUs (AMD EPYC).", "PBEsol+U single point with band energies, 2 runs (16 atoms, 128 k-points, spin-polarised): 12 s (bands at 16 k-points) and 16 s (bands at 65 k-points) on 16 vCPUs (AMD EPYC).", "PBEsol+U DFPT permittivity and Born charges with their ground state (16 atoms, 80 k-points, further k-points of its own for the field's response, spin-polarised): 2.3 min on 16 vCPUs (AMD EPYC).", "phono3py and FourPhonon, phonon Boltzmann transport with three-phonon scattering and randomly sampled four-phonon processes, after a fit of force constants to given forces (8 atoms, 1,125 three-phonon q-points): 1.9 min on 16 vCPUs (AMD EPYC).", "Together these used 12 vCPU-hours."]}}